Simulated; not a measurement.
{"formula": "Sb3SCl7", "space_group": "Cm", "property": "Mössbauer parameters", "of": {"nucleus": "121Sb"}, "method": {"name": "r²SCAN+rVV10", "program": "dft", "known_error": "In our tests its isomer shifts missed 16 measured ones by 0.5 mm/s on average, and its quadrupole couplings missed 83 measured ones of various elements, three of them Sb's, by 10% in the median."}, "notes": ["The parameters are for atoms at rest. Velocities are for the γ ray of 37.13 keV. The coupling is eQVzz, for the ground level's tabulated quadrupole moment Q of −543 mb (Stone, IAEA, INDC(NDS)-0833, 2021). A site's number counts its element's sites in the structure's order.", "The isomer shift is against InSb, from the density at the nucleus by a straight line that is fitted to the measured shifts of 16 sites. In our tests that line put InSb itself at +0.47 mm/s, and not at zero. How well it ranks similar crystals hasn't been tested.", "Spin–orbit coupling is left out, which can move the gradients at and beside Sb. In our tests it moved some heavy elements' by next to nothing, and Bi's in Bi₂Se₃ by over half.", "The remaining notes are on the crystal's structure and ground state.", "The gap of a halide in r²SCAN+rVV10 is typically 25 to 35% too narrow, by our tests."], "structure": {"cell": {"a": 11.454, "b": 7.798, "c": 9.327, "beta": 126.95}, "sites": [["Sb", "2a", 0, 0, 0], ["Sb", "4b", 0.2319, 0.2453, 0.469], ["S", "2a", 0.0349, 0, 0.2937], ["Cl", "2a", 0.436, 0, 0.6188], ["Cl", "2a", 0.538, 0, 0.3063], ["Cl", "2a", 0.9498, 0, 0.6241], ["Cl", "4b", 0.2511, 0.2628, 0.2286], ["Cl", "4b", 0.3219, 0.2737, 0.8877]], "relaxed_in": "r²SCAN+rVV10", "starting_structure": "a guess, made by putting other elements into a known structure and scaling its cell"}, "values": {"sites": {"Sb1": {"isomer_shift_mm_per_s": -6.73, "quadrupole_coupling_mm_per_s": 10.06, "Vzz_1e21_V_per_m2": -23.0, "asymmetry": 0.22, "Vzz_axis": "at 62° to its shortest bond (to Cl)"}, "Sb2": {"isomer_shift_mm_per_s": -8.03, "quadrupole_coupling_mm_per_s": 7.2, "Vzz_1e21_V_per_m2": -16.4, "asymmetry": 0.78, "Vzz_axis": "at 27° to its shortest bond (to Cl)"}}, "mean_isomer_shift_mm_per_s": -7.59}, "ground_state": {"method": "r²SCAN+rVV10", "program": "dft", "energy_above_hull_meV_per_atom": 60, "magnetic_order": "none"}, "notes_on_the_results": {"notes": ["By Löwdin's projections, Sb1's valence shell holds 1.87 s and 2.11 p electrons, of which the p orbital along the axis of Vzz holds 0.84 electrons, and the two across it 0.64 each on average; Sb2's valence shell holds 1.91 s and 2.06 p electrons, of which the p orbital along the axis of Vzz holds 0.75 electrons, and the two across it 0.65 each on average. These counts move charge from anions to cations, so they compare only between sites with like neighbours, and to about 0.03 electron. In our tests an imbalance of under 0.2 electron followed the gradient poorly. In a few test crystals an s electron was worth about −19 mm/s of shift, and a p electron +1."]}, "run_times": {"this_property": ["r²SCAN+rVV10 single point with electric field gradients (11 atoms, 120 k-points): 18 s on 16 vCPUs (Intel Xeon).", "r²SCAN+rVV10 single point (11 atoms, 120 k-points): 24 s on 16 vCPUs (Intel Xeon).", "Together these used 11 vCPU-minutes."]}}